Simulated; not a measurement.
{"title": "First ligand exchange, on amorphous HfO₂ with 6.7 OH per nm²: TaCl₅ binds at O–H and loses Cl as HCl", "sort": "first ligand exchange", "process": "Steps of this sort occur in a precursor's half-cycle of atomic layer deposition. These molecules and this surface are one of many combinations that were calculated for comparison, and need not be a working process.", "equation": "O–H* + TaCl₅ → O–TaCl₄* + HCl", "notation": "A star marks what is bound to the surface.", "surface": "amorphous HfO₂ with 6.7 OH per nm²", "molecules": ["TaCl₅, tantalum pentachloride", "HCl, hydrogen chloride"], "series": [{"series": "on several surfaces: TaCl₅ binds at X–H and loses Cl as HCl", "what_changes": "the surface", "here": "amorphous HfO₂ with 6.7 OH per nm²"}, {"series": "on amorphous HfO₂ with 6.7 OH per nm²: TaL₅ binds at O–H and loses L as HL", "what_changes": "the ligand L", "here": "Cl"}, {"series": "on amorphous HfO₂ with 6.7 OH per nm²: TaCl₅ loses one Cl after another, the first as it arrives from the gas", "what_changes": "the number of ligands already lost", "here": 0}], "method": {"slab": "The slab was cut from a glass that the learned potential PET-MAD-S 1.6 quenched from the melt, and that r²SCAN+rVV10 relaxed to zero stress. Its lower part is held, and carries three split water molecules. That potential placed the water, and annealed the slab, and r²SCAN+rVV10 then chose among several forms. This is one patch of 1.2 nm² of one glass, whose sites differ from each other and from other patches'. For this record DFT relaxed all but the 49 held atoms of the slab's 105 (Hf₂₈H₁₄O₆₃), in a periodic cell of 11.05 by 10.82 Å at 92° (1.19 nm²) that is 30 Å high.", "dft": "Plane-wave PAW DFT in our DFT code, with a cutoff of 540 eV (around which the plane waves fade out), the Γ point alone, Gaussian smearing of 0.01 eV and a dipole correction. Each gas is one molecule in a box, at the same cutoff. Structures were converged on r²SCAN+rVV10's own forces, to 0.03 eV/Å unless a doubt says otherwise, by our optimiser, in which a learned potential only chooses the next point. Each energy is then a single point with a search for lower electronic states, magnetic ones included. The values in HSE06-D3(BJ), rev-vdW-DF2, RPBE and ωB97M-V are such single points on r²SCAN+rVV10's structures, and not those methods' own minima or saddles. RPBE has no dispersion term, so can put a state that dispersion binds, as it does a large adsorbed molecule, far too high.", "search": "Paths were searched with the potential PET-MAD (PET-MAD-S 1.6, learned from r²SCAN without spin), with D3(BJ) added. From 32 choices of reacting atoms it relaxed 207 poses with the bonds half made, tried to climb from 36 of them to saddles, and drove the bonds from 20 other starts, and found 15 paths, repeats included. The choices were of these sorts: at an OH bonded to one Hf, with that group's own hydrogen; at an OH bonded to two Hf, with that group's own hydrogen; at an OH bonded to one Hf, with the proton of a neighbour, an OH bonded to one Hf; at an OH bonded to one Hf, with the proton of a neighbour, an OH bonded to two Hf; at an OH bonded to two Hf, with the proton of a neighbour, an OH bonded to two Hf; at an OH bonded to two Hf, with that group's own hydrogen, from a start that also touches an OH bonded to one Hf; at an OH bonded to one Hf, with that group's own hydrogen, from a start that also touches an OH bonded to two Hf; at an OH bonded to two Hf, with that group's own hydrogen, from a start that also touches an O atom bonded to three Hf. A second learned potential made 171 further searches for saddles and relaxed 200 poses of the adsorbed gas. 5 of the lowest paths were then tried in DFT. The record gives one that runs downhill from the gas if there is one, and otherwise the lowest, preferring those without side reactions. Each saddle has a negative curvature in DFT, and was followed down on both sides. A lower path, or another reaction altogether, may exist. Any barrier between the gas and the path's start wasn't searched for in DFT.", "zero_point_terms": "They are harmonic, from the vibrations of 14 atoms at and around the reacting bonds, with all the others held. Each is for r²SCAN+rVV10's own states, and needn't suit a method whose value is between others.", "warnings": "The optimiser's points go through the program's interface for dynamics, which can warn of a trajectory's energy whenever the search jumps to an unrelated structure. A real change of electronic state at a given structure shows against its single point, and is then listed as a doubt."}, "known_errors": ["This sort of step missed our check against measurements. Against 4 measured apparent activation energies, of silanes with silica's OH and of water with Al–CH₃, with zero-point terms added, r²SCAN+rVV10 was off by 0.27 eV on average (31% of their mean size), and too low in 2. On the same structures the error was 0.26 eV (30%) in HSE06-D3(BJ), 0.28 eV (33%) in rev-vdW-DF2, 0.48 eV (56%) in RPBE. Of 5 differences over 0.3 eV between those cases, r²SCAN+rVV10 had the right sign in 3, and was off by 0.45 eV (55%) on average. One reference was measured in supercritical CO₂, and one is our slope through two measured rates. No barrier of a metal precursor, or on a nitride, was checked. As a rough test of energies, one molecule's ligand exchanges in r²SCAN+rVV10 released this share of a whole cycle's measured heat, which includes the film's condensation: 72% for Al₂O₃.", "In 97 random steps of this kind, searched with one potential, a second search with twice the tries found a path more than 0.1 eV lower, or one with no barrier, in 16, where barriers averaged 0.9 eV. Three slower ones hadn't ended, and neither search can find a mechanism that wasn't among its routes.", "On our structures, mostly of non-metals, VASP's single points repeated 133 of r²SCAN+rVV10's barriers to 0.008 eV on average (1% of their mean size), and 159 reaction energies to 0.012 eV (1%). A finer k-mesh moved such values by under 0.01 eV on average (under 1%), and by 0.17 eV at most.", "Energies are electronic ones, extrapolated to no smearing, with no zero-point, thermal or entropy terms and no spin–orbit coupling. They hold for this slab and coverage, and the slab's size wasn't varied for this case."], "doubts": ["Some of these results are doubtful; see the notes after them."], "reacting_bonds": {"site_and_mechanism": "at an OH bonded to one Hf, with the proton of a neighbour, an OH bonded to one Hf", "bonds_to_form": ["H104–Cl107", "Ta106–O100"], "bonds_to_break": ["O103–H104"], "pairs_that_the_search_drew_together": ["H101–O103"], "bonds_free_to_break_or_stay": ["Ta106–Cl107", "O100–H101"]}, "outcome": "4 saddles were found on the path. The path's largest rise is from the path's end to the products apart.", "values": [{"quantity": "barrier, for a later part of the step", "definition": "The energy of saddle 3 less that of intermediate 1. It's the path's largest rise from a minimum to a later saddle. In HSE06-D3(BJ), RPBE and ωB97M-V, another of the path's saddles or minima gives a larger value, which is the one given.", "eV": {"r²SCAN+rVV10": 0.58, "HSE06-D3(BJ)": 0.61, "rev-vdW-DF2": 0.52, "RPBE": 0.69, "ωB97M-V": 0.69}, "agreement": "The slab's 4 methods with dispersion span 0.17 eV, or 29% of r²SCAN+rVV10's value.", "zero_point_term_to_add_eV": {"r²SCAN+rVV10": -0.03}}, {"quantity": "saddle's energy from the gas, for a later part of the step", "definition": "The energy of saddle 3 less that of the reactants apart. It's negative where the saddle lies below the gas's level. In HSE06-D3(BJ), RPBE and ωB97M-V, another of the path's saddles or minima gives a larger value, which is the one given.", "eV": {"r²SCAN+rVV10": -1.85, "HSE06-D3(BJ)": -2.1, "rev-vdW-DF2": -1.51, "RPBE": -0.13, "ωB97M-V": -1.83}, "agreement": "The slab's 4 methods with dispersion agree on the sign, and span 0.59 eV, or 32% of r²SCAN+rVV10's value. RPBE, without dispersion, has the same sign as r²SCAN+rVV10.", "zero_point_term_to_add_eV": {"r²SCAN+rVV10": 0.01}}, {"quantity": "reverse barrier, for a part of the step", "definition": "The energy of saddle 3 less that of the path's end. It's the largest such rise on the way back from the path's end. In HSE06-D3(BJ), RPBE and ωB97M-V, another of the path's saddles or minima gives a larger value, which is the one given.", "eV": {"r²SCAN+rVV10": 0.84, "HSE06-D3(BJ)": 0.82, "rev-vdW-DF2": 0.73, "RPBE": 0.45, "ωB97M-V": 1.04}, "agreement": "The slab's 4 methods with dispersion span 0.31 eV, or 37% of r²SCAN+rVV10's value.", "zero_point_term_to_add_eV": {"r²SCAN+rVV10": 0.06}}, {"quantity": "largest rise", "definition": "Each method's own largest rise from one state to a later one, between the reactants and the products, among the states that it calculated. In r²SCAN+rVV10 it's from the path's end to the products apart.", "eV": {"r²SCAN+rVV10": 0.61, "HSE06-D3(BJ)": 0.61, "rev-vdW-DF2": 0.52, "RPBE": 0.69, "ωB97M-V": 0.69}, "agreement": "The slab's 4 methods with dispersion span 0.17 eV, or 28% of r²SCAN+rVV10's value.", "zero_point_term_to_add_eV": {"r²SCAN+rVV10": -0.06}}, {"quantity": "adsorption energy", "definition": "The energy of the adsorbed complex less that of the reactants apart. It's negative where the gas binds. The value includes a change of the surface's own, in which O51–Hf55, Hf74–O77 and O77–H105 parted. Only places near the reacting sites were searched.", "eV": {"r²SCAN+rVV10": -2.39, "HSE06-D3(BJ)": -2.63, "rev-vdW-DF2": -1.97, "RPBE": -0.4, "ωB97M-V": -2.44}, "agreement": "The slab's 4 methods with dispersion agree on the sign, and span 0.66 eV, or 28% of r²SCAN+rVV10's value. RPBE, without dispersion, has the same sign as r²SCAN+rVV10.", "zero_point_term_to_add_eV": {"r²SCAN+rVV10": 0.04}}, {"quantity": "reaction energy", "definition": "The energy of the products apart less that of the reactants apart. It's negative where the step releases energy. The surface after was relaxed from this path's end, and may not be in its lowest form.", "eV": {"r²SCAN+rVV10": -2.08, "HSE06-D3(BJ)": -2.32, "rev-vdW-DF2": -1.75, "RPBE": -0.79, "ωB97M-V": -2.28}, "agreement": "The slab's 4 methods with dispersion agree on the sign, and span 0.57 eV, or 27% of r²SCAN+rVV10's value. RPBE, without dispersion, has the same sign as r²SCAN+rVV10.", "zero_point_term_to_add_eV": {"r²SCAN+rVV10": -0.1}}, {"quantity": "reaction energy to the lowest product found", "definition": "The same equation's energy, to the lowest product of a separate search over sites and conformers, which a learned potential proposed and DFT relaxed. No path to that product was calculated. This case's series take this value. Its route or site, before it relaxed: at an OH bonded to one Hf, with the proton of a neighbour, an OH bonded to one Hf. In it O100 is bonded to H101, Ta106 and Hf71; H101 is bonded to O100; O103 is bonded to Ta106 and Hf55; Ta106 is bonded to O103, O100, Cl108, Cl110, Cl111 and Cl109. It's the lower of the two in r²SCAN+rVV10, but in RPBE the product of the plain reaction energy lies lower.", "eV": {"r²SCAN+rVV10": -2.2, "HSE06-D3(BJ)": -2.42, "rev-vdW-DF2": -1.85, "RPBE": -0.75, "ωB97M-V": -2.4}, "agreement": "The slab's 4 methods with dispersion agree on the sign, and span 0.57 eV, or 26% of r²SCAN+rVV10's value. RPBE, without dispersion, has the same sign as r²SCAN+rVV10."}, {"quantity": "reaction energy before anything leaves", "definition": "The energy of the path's end less that of the reactants apart.", "eV": {"r²SCAN+rVV10": -2.69, "HSE06-D3(BJ)": -2.92, "rev-vdW-DF2": -2.25, "RPBE": -0.58, "ωB97M-V": -2.88}, "agreement": "The slab's 4 methods with dispersion agree on the sign, and span 0.67 eV, or 25% of r²SCAN+rVV10's value. RPBE, without dispersion, has the same sign as r²SCAN+rVV10.", "zero_point_term_to_add_eV": {"r²SCAN+rVV10": -0.05}}, {"quantity": "desorption energy of what leaves", "definition": "The energy of the products apart less that of the path's end. It includes the surface's relaxation afterwards, and no barrier to it was searched for.", "eV": {"r²SCAN+rVV10": 0.61, "HSE06-D3(BJ)": 0.59, "rev-vdW-DF2": 0.5, "RPBE": -0.21, "ωB97M-V": 0.59}, "agreement": "The slab's 4 methods with dispersion agree on the sign, and span 0.11 eV, or 18% of r²SCAN+rVV10's value. RPBE, without dispersion, has the opposite sign to r²SCAN+rVV10.", "zero_point_term_to_add_eV": {"r²SCAN+rVV10": -0.06}}], "notes": ["The first search's path had its top at -1.85 eV from the reactants apart in r²SCAN+rVV10, and a saddle at which none of the step's bonds was clearly changing. So the search was repeated from another seed. That gave a path whose saddles and end reach -1.31 eV, and whose last energy, with any further reactions, is -1.22 eV. It was less sound or not clearly better, so this record gives the first. The first's last energy is -2.08 eV.", "No rate is given, since the barrier or the vibrations that were calculated don't support one."], "states": {"about": "All of these are r²SCAN+rVV10's, unless a key names another method. An atom's number is its place in the cell, and a bonded neighbour is any atom within about 1.3 times the sum of the covalent radii, which at a saddle can be a mere contact. Energies count from the surface before the step, with any arriving gas far away. An imaginary wavenumber is from DFT's curvature along a direction that the optimiser's model gave, so its size is a lower limit. Stiff vibrations are the harmonic ones above 1300 cm⁻¹, of the atoms around the reacting bonds alone. A slab's gap and edges are those of the whole thin slab at its k-points, surface states and underside included, so they aren't the material's own. Where a molecule has no bound empty level, its LUMO is a state of its box. The dipole is the whole cell's, and is positive where its positive end is on top.", "in_order": [{"state": "the surface before the step", "is": "a minimum", "lengths_Å": {"O103–H104": 0.96, "H101–O103": 2.18, "O100–H101": 0.97}, "stiff_vibrations_per_cm": [3566, 3675, 3870], "bonded_neighbours_Å": {"O100": "H101 0.97, Hf71 2.00", "H101": "O100 0.97", "O103": "H104 0.96, Hf55 2.03", "H104": "O103 0.96"}, "bader_charges_e": {"O100": -1.28, "H101": 0.59, "O103": -1.26, "H104": 0.56}, "gap_eV": {"r²SCAN+rVV10": 4.29, "HSE06-D3(BJ)": 5.31}, "band_edges_from_the_vacuum_eV": {"r²SCAN+rVV10": {"highest_filled": -5.69, "lowest_empty": -1.4}, "HSE06-D3(BJ)": {"highest_filled": -6.39, "lowest_empty": -1.07}}, "dipole_e_Å": 0.45}, {"state": "the arriving gas", "is": "a molecule of TaCl₅", "lengths_Å": {"Ta106–Cl107": 2.27}, "bonded_neighbours_Å": {"Ta106": "Cl107 2.27, Cl109 2.27, Cl108 2.27, Cl111 2.32, Cl110 2.32", "Cl107": "Ta106 2.27"}, "bader_charges_e": {"Ta106": 2.56, "Cl107": -0.5}, "homo_lumo_gap_eV": {"r²SCAN+rVV10": 3.79, "HSE06-D3(BJ)": 4.69}}, {"state": "the adsorbed complex", "is": "a minimum off the path, the lowest that was found with the gas whole, which may lie at another site", "energy_eV": -2.39, "lengths_Å": {"Ta106–Cl107": 2.34, "Ta106–O77": 1.88, "Cl108–Hf74": 2.79}, "stiff_vibrations_per_cm": [1598, 2869, 3376, 3833], "bonded_neighbours_Å": {"Hf74": "O51 1.97, O66 2.02, O58 2.05, O72 2.19, O82 2.21, O97 2.58, Cl108 2.79", "O77": "Ta106 1.88, Hf73 2.09", "Ta106": "O77 1.88, Cl110 2.31, Cl109 2.32, Cl107 2.34, Cl108 2.50, Cl111 2.52", "Cl107": "Ta106 2.34", "Cl108": "Ta106 2.50, Hf74 2.79"}, "bader_charges_e": {"Hf74": 2.7, "O77": -1.22, "Ta106": 2.7, "Cl107": -0.58, "Cl108": -0.67, "sum over the atoms from the gas": -0.34}, "gap_eV": {"r²SCAN+rVV10": 2.64, "HSE06-D3(BJ)": 3.65}, "dipole_e_Å": -0.23, "other_bonds_since_the_reactants": "Hf24–O51, Hf73–Cl111, Hf74–O97, Hf74–Cl108, O77–Ta106 and O100–H105 formed, and O51–Hf55, Hf74–O77 and O77–H105 parted"}, {"state": "the path's start", "is": "a minimum", "energy_eV": -2.3, "lengths_Å": {"H104–Cl107": 2.17, "Ta106–O100": 1.89, "O103–H104": 0.98, "H101–O103": 1.0, "Ta106–Cl107": 2.39, "O100–H101": 1.7}, "other_bonds_since_the_reactants": "Hf69–Cl108 formed"}, {"state": "saddle 1", "is": "a saddle", "energy_eV": -2.29, "lengths_Å": {"H104–Cl107": 2.07, "Ta106–O100": 1.88, "O103–H104": 0.98, "H101–O103": 0.98, "Ta106–Cl107": 2.41, "O100–H101": 1.96}, "angles_deg": {"O103–H104–Cl107": 146, "Ta106–Cl107–H104": 98, "Cl107–Ta106–O100": 94, "H101–O100–Ta106": 102}, "imaginary_wavenumber_per_cm": 153, "stiff_vibrations_per_cm": [1673, 3389, 3464, 3489], "bonded_neighbours_Å": {"O100": "Ta106 1.88, Hf71 2.05", "H101": "O103 0.98", "O103": "H101 0.98, H104 0.98, Hf55 2.21", "H104": "O103 0.98", "Ta106": "O100 1.88, Cl110 2.35, Cl109 2.35, Cl108 2.40, Cl107 2.41, Cl111 2.45", "Cl107": "Ta106 2.41"}, "bader_charges_e": {"O100": -1.21, "H101": 0.64, "O103": -1.25, "H104": 0.63, "Ta106": 2.73, "Cl107": -0.62}, "gap_eV": {"r²SCAN+rVV10": 2.93, "HSE06-D3(BJ)": 3.97}, "dipole_e_Å": -0.59, "other_bonds_since_the_reactants": "Hf69–Cl108 formed"}, {"state": "intermediate 1", "is": "a minimum", "energy_eV": -2.42, "lengths_Å": {"H104–Cl107": 2.01, "Ta106–O100": 1.84, "O103–H104": 0.99, "H101–O103": 0.99, "Ta106–Cl107": 2.42, "O100–H101": 2.84}, "stiff_vibrations_per_cm": [1672, 3250, 3332, 3609], "bonded_neighbours_Å": {"O100": "Ta106 1.84, Hf71 2.02", "H101": "O103 0.99", "O103": "H101 0.99, H104 0.99, Hf55 2.18", "H104": "O103 0.99", "Ta106": "O100 1.84, Cl110 2.33, Cl109 2.35, Cl108 2.39, Cl107 2.42, Cl111 2.52", "Cl107": "Ta106 2.42"}, "bader_charges_e": {"O100": -1.18, "H101": 0.63, "O103": -1.26, "H104": 0.62, "Ta106": 2.73, "Cl107": -0.62}, "gap_eV": {"r²SCAN+rVV10": 2.93, "HSE06-D3(BJ)": 3.97}, "dipole_e_Å": -0.61}, {"state": "saddle 2", "is": "a saddle", "energy_eV": -2.28, "lengths_Å": {"H104–Cl107": 2.0, "Ta106–O100": 1.84, "O103–H104": 1.0, "H101–O103": 0.99, "Ta106–Cl107": 2.53, "O100–H101": 3.3}, "angles_deg": {"O103–H104–Cl107": 163, "Ta106–Cl107–H104": 92, "Cl107–Ta106–O100": 81, "H101–O100–Ta106": 75}, "imaginary_wavenumber_per_cm": 23, "stiff_vibrations_per_cm": [1683, 3138, 3249, 3710], "bonded_neighbours_Å": {"O100": "Ta106 1.84, Hf71 2.04", "H101": "O103 0.99", "O103": "H101 0.99, H104 1.00, Hf55 2.18", "H104": "O103 1.00", "Ta106": "O100 1.84, Cl110 2.32, Cl108 2.34, Cl109 2.34, Cl107 2.53, Cl111 2.54", "Cl107": "Ta106 2.53"}, "bader_charges_e": {"O100": -1.18, "H101": 0.62, "O103": -1.26, "H104": 0.62, "Ta106": 2.71, "Cl107": -0.67}, "gap_eV": {"r²SCAN+rVV10": 2.93, "HSE06-D3(BJ)": 3.97}, "dipole_e_Å": -0.6}, {"state": "intermediate 2", "is": "a minimum", "energy_eV": -2.33, "lengths_Å": {"H104–Cl107": 2.1, "Ta106–O100": 1.83, "O103–H104": 0.99, "H101–O103": 0.99, "Ta106–Cl107": 2.62, "O100–H101": 3.35}, "other_bonds_since_the_reactants": "Hf71–Cl107 formed"}, {"state": "saddle 3", "is": "a saddle", "energy_eV": -1.85, "lengths_Å": {"H104–Cl107": 1.82, "Ta106–O100": 1.8, "O103–H104": 1.05, "H101–O103": 0.97, "Ta106–Cl107": 4.1, "O100–H101": 3.5}, "angles_deg": {"O103–H104–Cl107": 174, "Ta106–Cl107–H104": 41, "Cl107–Ta106–O100": 66, "H101–O100–Ta106": 59}, "imaginary_wavenumber_per_cm": 36, "stiff_vibrations_per_cm": [1572, 2220, 3636, 3684], "bonded_neighbours_Å": {"O100": "Ta106 1.80, Hf71 2.08", "H101": "O103 0.97", "O103": "H101 0.97, H104 1.05, Hf55 2.31", "H104": "O103 1.05", "Ta106": "O100 1.80, Cl108 2.28, Cl110 2.30, Cl109 2.36, Cl111 2.45", "Cl107": "none"}, "bader_charges_e": {"O100": -1.15, "H101": 0.61, "O103": -1.26, "H104": 0.6, "Ta106": 2.69, "Cl107": -0.73}, "gap_eV": {"r²SCAN+rVV10": 2.65, "HSE06-D3(BJ)": 3.57}, "dipole_e_Å": -0.38}, {"state": "intermediate 3", "is": "a minimum", "energy_eV": -1.89, "lengths_Å": {"H104–Cl107": 1.79, "Ta106–O100": 1.82, "O103–H104": 1.08, "H101–O103": 0.97, "Ta106–Cl107": 4.16, "O100–H101": 3.47}, "other_bonds_since_the_reactants": "O103–Ta106 formed, and Hf55–O103 parted"}, {"state": "saddle 4", "is": "a saddle", "energy_eV": -1.86, "lengths_Å": {"H104–Cl107": 1.53, "Ta106–O100": 1.82, "O103–H104": 1.27, "H101–O103": 0.97, "Ta106–Cl107": 4.01, "O100–H101": 3.46}, "angles_deg": {"O103–H104–Cl107": 176, "Ta106–Cl107–H104": 32, "Cl107–Ta106–O100": 67, "H101–O100–Ta106": 50}, "imaginary_wavenumber_per_cm": 356, "stiff_vibrations_per_cm": [1315, 3629, 3640], "bonded_neighbours_Å": {"O100": "Ta106 1.82, Hf71 2.06", "H101": "O103 0.97", "O103": "H101 0.97, Ta106 2.33, Hf55 2.39", "H104": "Cl107 1.53", "Ta106": "O100 1.82, O103 2.33, Cl110 2.29, Cl108 2.30, Cl109 2.39, Cl111 2.45", "Cl107": "H104 1.53"}, "bader_charges_e": {"O100": -1.16, "H101": 0.6, "O103": -1.24, "H104": 0.51, "Ta106": 2.73, "Cl107": -0.62}, "gap_eV": {"r²SCAN+rVV10": 2.89, "HSE06-D3(BJ)": 3.92}, "dipole_e_Å": -0.55}, {"state": "the path's end", "is": "a minimum", "energy_eV": -2.69, "lengths_Å": {"H104–Cl107": 1.33, "Ta106–O100": 1.84, "O103–H104": 4.57, "H101–O103": 0.97, "Ta106–Cl107": 5.64, "O100–H101": 3.64}, "stiff_vibrations_per_cm": [2325, 3731, 3734], "bonded_neighbours_Å": {"O100": "Ta106 1.84, Hf71 2.08", "H101": "O103 0.97", "O103": "H101 0.97, Ta106 2.10, Hf55 2.18", "H104": "Cl107 1.33", "Ta106": "O100 1.84, O103 2.10, Cl108 2.32, Cl111 2.36, Cl109 2.39, Cl110 2.46", "Cl107": "H104 1.33"}, "bader_charges_e": {"O100": -1.16, "H101": 0.61, "O103": -1.27, "H104": 0.38, "Ta106": 2.77, "Cl107": -0.41}, "gap_eV": {"r²SCAN+rVV10": 2.83, "HSE06-D3(BJ)": 3.86}, "dipole_e_Å": -0.39, "other_bonds_since_the_reactants": "Hf71–Cl110 and O103–Ta106 formed"}, {"state": "the surface after the step", "is": "a minimum", "lengths_Å": {"Ta106–O100": 1.83, "H101–O103": 0.97, "O100–H101": 3.65}, "stiff_vibrations_per_cm": [3725, 3728], "bonded_neighbours_Å": {"O100": "Ta106 1.83, Hf71 2.08", "H101": "O103 0.97", "O103": "H101 0.97, Ta106 2.10, Hf55 2.18", "Ta106": "O100 1.83, O103 2.10, Cl108 2.32, Cl111 2.37, Cl109 2.40, Cl110 2.46"}, "bader_charges_e": {"O100": -1.16, "H101": 0.61, "O103": -1.27, "Ta106": 2.77}, "gap_eV": {"r²SCAN+rVV10": 2.91, "HSE06-D3(BJ)": 3.94}, "band_edges_from_the_vacuum_eV": {"r²SCAN+rVV10": {"highest_filled": -6.97, "lowest_empty": -4.07}, "HSE06-D3(BJ)": {"highest_filled": -7.67, "lowest_empty": -3.73}}, "dipole_e_Å": -0.4, "other_bonds_since_the_reactants": "Hf71–Cl110 and O103–Ta106 formed"}, {"state": "the leaving gas", "is": "a molecule of HCl", "lengths_Å": {"H104–Cl107": 1.28}, "stiff_vibrations_per_cm": [2975], "bonded_neighbours_Å": {"H104": "Cl107 1.28", "Cl107": "H104 1.28"}, "bader_charges_e": {"H104": 0.29, "Cl107": -0.29}, "homo_lumo_gap_eV": {"r²SCAN+rVV10": 7.77, "HSE06-D3(BJ)": 8.29}}]}, "structures": {"about": "Positions in Å of the reacting groups and the atoms that hold them, with the vacuum along +z. The slab is periodic in its plane, so two bonded atoms may be printed a cell apart. The minima and saddles are r²SCAN+rVV10's.", "the path's start": "Hf55 4.15 4.65 16.69; Hf69 10.17 8.61 14.84; Hf71 7.52 6.61 15.39; O100 7.39 6.86 17.44; H101 5.92 6.20 18.00; O103 5.17 5.65 18.36; H104 5.53 5.36 19.22; Ta106 8.33 7.39 18.99; Cl107 7.33 5.72 20.39; Cl108 9.46 9.09 17.73; Cl109 9.31 8.34 20.90; Cl110 10.13 5.93 18.59; Cl111 6.44 8.89 19.33", "saddle 1": "Hf55 4.14 4.64 16.70; Hf69 10.17 8.61 14.82; Hf71 7.51 6.61 15.39; O100 7.39 6.89 17.42; H101 5.63 6.38 18.10; O103 5.08 5.64 18.44; H104 5.65 5.30 19.16; Ta106 8.30 7.38 18.98; Cl107 7.36 5.60 20.29; Cl108 9.41 9.15 17.78; Cl109 9.15 8.33 20.96; Cl110 10.18 6.02 18.60; Cl111 6.33 8.80 19.30", "saddle 2": "Hf55 4.14 4.63 16.72; Hf69 10.16 8.60 14.76; Hf71 7.48 6.65 15.38; O100 7.21 7.60 17.16; H101 4.84 6.18 18.97; O103 4.89 5.23 18.68; H104 5.86 5.05 18.78; Ta106 7.81 7.69 18.90; Cl107 7.85 5.17 18.62; Cl108 8.04 10.01 19.11; Cl109 7.86 7.18 21.18; Cl110 10.10 7.60 18.53; Cl111 5.34 8.10 19.32", "saddle 3": "Hf55 4.21 4.67 16.65; Hf69 10.17 8.60 14.77; Hf71 7.51 6.64 15.35; O100 7.10 7.40 17.24; H101 5.21 5.32 19.33; O103 5.50 5.44 18.41; H104 6.38 4.87 18.33; Ta106 7.02 7.71 19.01; Cl107 7.83 3.81 18.02; Cl108 7.83 9.81 19.33; Cl109 6.16 6.76 21.01; Cl110 9.05 6.74 19.47; Cl111 4.79 8.68 18.73", "saddle 4": "Hf55 4.21 4.67 16.66; Hf69 10.17 8.60 14.77; Hf71 7.51 6.65 15.36; O100 7.07 7.34 17.25; H101 5.31 5.17 19.29; O103 5.63 5.46 18.41; H104 6.66 4.74 18.21; Ta106 6.65 7.47 19.01; Cl107 7.82 3.78 17.95; Cl108 7.49 9.54 19.54; Cl109 5.46 6.81 20.99; Cl110 8.52 6.41 19.81; Cl111 4.57 8.64 18.44", "the path's end": "Hf55 4.17 4.74 16.69; Hf69 10.15 8.62 14.75; Hf71 7.44 6.69 15.45; O100 6.31 7.67 16.90; H101 5.13 5.16 19.25; O103 5.12 5.65 18.42; H104 8.50 3.39 16.33; Ta106 6.37 7.31 18.71; Cl107 8.81 2.45 17.22; Cl108 7.84 9.03 19.23; Cl109 6.54 6.33 20.88; Cl110 8.17 5.79 18.02; Cl111 4.44 8.60 19.19"}, "notes_on_the_results": {"doubts": ["At the path's start O100–H101 parted already. No saddle was located for that, and one may lie higher.", "By the adsorbed complex, Hf24–O51 formed, and O77–H105 parted too. The equation doesn't show that, and the energies include it.", "At saddle 3 none of the step's own bonds is clearly forming or breaking: each is either well beyond a bond's length or little changed by the unstable mode, in which Cl110 moves most. So it's either a very loose saddle or that of another motion on the way, such as a group's turning. Values that rest on it are this path's, and a better path may lie lower."]}, "run_times": ["search for the step's paths with the learned potential PET-MAD and D3(BJ), 2 runs (111 atoms): 6,512 to 8,179 s each on 16 vCPUs (AMD EPYC, Intel Xeon).", "first guesses at the step's saddles with the learned potential PET-MAD and D3(BJ), 2 runs (111 atoms): 419 to 546 s each on 16 vCPUs (AMD EPYC, Intel Xeon).", "searches for saddles and their ends with a learned potential, and not DFT, 6 runs (111 atoms): 29 to 335 s each on one shared H100.", "turning groups about their bonds, with no energies, 2 runs: 2 to 3 s each on 4 vCPUs (AMD EPYC, Intel Xeon).", "relaxations with a learned potential, and not DFT, 3 runs (109 to 111 atoms): 36 to 48 s each on one shared H100.", "checks of the proposed structures with the learned potential PET-MAD and D3(BJ), 3 runs (111 atoms): 41 to 611 s each on 8 vCPUs (AMD EPYC, Intel Xeon).", "r²SCAN+rVV10 relaxation in our DFT code, with the learned potential PET-MAD choosing the steps, 15 runs (105 to 111 atoms): 46 to 225 s each on 16 vCPUs (AMD EPYC, Intel Xeon).", "r²SCAN+rVV10 single point in our DFT code, with a search for lower electronic states, 30 runs (105 to 111 atoms): 88 to 557 s each on 16 vCPUs (AMD EPYC, Intel Xeon, Intel Xeon 6975P-C).", "r²SCAN+rVV10 relaxation of a molecule in our DFT code, with the learned potential PET-MAD choosing the steps, 3 runs (2 to 6 atoms): 15 to 65 s each on 8 vCPUs (AMD EPYC, Intel Xeon).", "r²SCAN+rVV10 single point of a molecule in our DFT code, with a search for lower electronic states, 3 runs (2 to 6 atoms): 16 to 61 s each on 8 vCPUs (AMD EPYC, Intel Xeon).", "r²SCAN+rVV10 search for saddles and their ends in our DFT code, with the learned potential PET-MAD choosing the steps, 4 runs (111 atoms): 2,571 to 6,886 s each on 16 vCPUs (Intel Xeon).", "search for the lowest product with the learned potential PET-MAD and D3(BJ) (111 atoms): 399 s on 16 vCPUs (Intel Xeon).", "relaxations with the learned potential PET-MAD and D3(BJ) (109 atoms): 193 s on 16 vCPUs (AMD EPYC).", "rev-vdW-DF2 single point in our DFT code, with a search for lower electronic states, 2 runs (105 to 109 atoms): 75 to 82 s each on 16 vCPUs (AMD EPYC, Intel Xeon).", "RPBE single point in our DFT code, with a search for lower electronic states, 2 runs (105 to 109 atoms): 49 to 57 s each on 16 vCPUs (Intel Xeon).", "HSE06-D3(BJ) single point in our DFT code, with a search for lower electronic states (109 atoms): 27 s on one H100.", "ωB97M-V single point in our DFT code, with a search for lower electronic states (109 atoms): 43 s on one H100.", "rev-vdW-DF2 single point of a molecule in our DFT code, with a search for lower electronic states, 3 runs (2 to 6 atoms): 12 to 48 s each on 8 vCPUs (AMD EPYC, Intel Xeon).", "RPBE single point of a molecule in our DFT code, with a search for lower electronic states, 3 runs (2 to 6 atoms): 7 to 26 s each on 8 vCPUs (AMD EPYC, Intel Xeon).", "HSE06-D3(BJ) single point of a molecule in our DFT code, with a search for lower electronic states, 3 runs (2 to 6 atoms): 12 to 58 s each on 8 vCPUs (AMD EPYC, Intel Xeon).", "ωB97M-V single point of a molecule in our DFT code, with a search for lower electronic states, 3 runs (2 to 6 atoms): 29 to 236 s each on 8 vCPUs (AMD EPYC, Intel Xeon).", "HSE06-D3(BJ) single point in our DFT code, with a search for lower electronic states (105 atoms): 16 s on one H200.", "ωB97M-V single point in our DFT code, with a search for lower electronic states (105 atoms): 39 s on one H200.", "rev-vdW-DF2 single points on 8 structures in our DFT code, with a search for lower electronic states (111 atoms): 635 s on 16 vCPUs (Intel Xeon).", "RPBE single points on 8 structures in our DFT code, with a search for lower electronic states (111 atoms): 397 s on 16 vCPUs (AMD EPYC).", "HSE06-D3(BJ) single points on 8 structures in our DFT code, with a search for lower electronic states (111 atoms): 257 s on one H100.", "ωB97M-V single points on 8 structures in our DFT code, with a search for lower electronic states (111 atoms): 358 s on one H100.", "r²SCAN+rVV10 force constants by finite differences in our DFT code, 14 runs (105 to 111 atoms): 718 to 2,538 s each on 16 vCPUs (AMD EPYC, AMD EPYC 9755, Intel Xeon).", "r²SCAN+rVV10 force constants by finite differences in our DFT code, 3 runs (2 to 6 atoms): 24 to 253 s each on 8 vCPUs (AMD EPYC, Intel Xeon).", "rev-vdW-DF2 single points on 5 structures in our DFT code, with a search for lower electronic states (111 atoms): 369 s on 16 vCPUs (AMD EPYC).", "RPBE single points on 5 structures in our DFT code, with a search for lower electronic states (111 atoms): 356 s on 16 vCPUs (AMD EPYC).", "HSE06-D3(BJ) single points on 5 structures in our DFT code, with a search for lower electronic states (111 atoms): 101 s on one H100.", "ωB97M-V single points on 5 structures in our DFT code, with a search for lower electronic states (111 atoms): 230 s on one H100."]}